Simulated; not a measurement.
{"formula": "YHf2N3", "space_group": "Immm", "property": "relaxed structure and formation energy", "method": {"name": "r²SCAN", "program": "dft", "known_error": "On compounds other than oxides and halides in our tests, it missed measured formation enthalpies by 0.06 eV per atom and volumes by 1.6% on average. Its competing phases and elements may have used any of our builds. Put on one zero, their energies agreed within 0.13 meV per atom in nine of ten, but about one magnetic run in fifty ended in another state."}, "notes": ["A learned potential took the relaxation's first steps, and DFT finished it. No distortion of lower symmetry was looked for, except any that an order of spins or orbitals brings, so the crystal may be unstable against one.", "The values with spin–orbit coupling rest on a further run, with no atom moved. All the others leave it out.", "The hull is built from a list of measured and predicted phases of these elements, in the same method. Most of those were relaxed by a learned potential and then loosely by DFT, which in a few left the potential's cell as it was.", "In our tests the cohesive energies of 22 transition metals missed by 0.4 eV per atom on average, and a compound carries its elements' errors in proportion.", "The states at the Fermi level are averaged over about 0.1 eV.", "A label such as N1 counts that element's sites, in the structure's order.", "The formation energy is relative to hcp Y (ferromagnetic in r²SCAN, unlike the real metal; the moments lower that metal by about 40 meV per Y atom), hcp Hf and N₂ molecules."], "values": {"formation_energy_eV_per_atom": -1.907, "energy_above_hull_meV_per_atom": 51, "cohesive_energy_eV_per_atom": 7.11, "band_gap_eV": 0.0, "states_at_fermi_level_per_eV_per_atom": 0.24, "unenhanced_sommerfeld_coefficient_mJ_per_K2_per_mol_of_atoms": 0.58, "density_g_per_cm3": 10.87, "volume_Å3_per_atom": 12.42, "magnetic_order": "none", "formation_energy_with_spin_orbit_eV_per_atom": -1.903, "band_gap_with_spin_orbit_eV": 0.0, "states_at_fermi_level_with_spin_orbit_per_eV_per_atom": 0.25, "dimensions_of_bonding": 3, "is_polar": false, "nearest_neighbours_Å": {"Hf–N": 2.24, "Y–N": 2.32}, "neighbours": {"Y": "6 N (2 at 2.32 and 4 at 2.39 Å), 2 Y at 3.26 Å and 10 Hf (8 at 3.27 and 2 at 3.29 Å) [YN₆ octahedron, angles 86 to 94°]", "Hf": "6 N (2 at 2.24, 2 at 2.30 and 2 at 2.33 Å), 7 Hf (3 at 3.26 and 4 at 3.29 Å) and 5 Y (4 at 3.27 and 1 at 3.29 Å) [HfN₆ octahedron]", "N1": "4 Hf at 2.30 Å and 2 Y at 2.32 Å", "N2": "4 Hf (2 at 2.24 and 2 at 2.33 Å) and 2 Y at 2.39 Å"}, "lowest_mixture_of_other_formulas": [{"formula": "YHfN2", "space_group": "R-3m", "share_of_atoms": 0.667, "formation_energy_eV_per_atom": -1.979, "structure_is_from": "Alexandria"}, {"formula": "HfN", "space_group": "P6_3/mmc", "share_of_atoms": 0.333, "formation_energy_eV_per_atom": -1.918, "structure_is_from": "OQMD"}], "energy_above_that_mixture_meV_per_atom": 51}, "structure": {"cell": {"a": 3.26, "b": 4.648, "c": 9.838}, "sites": [["Y", "2a", 0, 0, 0], ["Hf", "4i", 0, 0, 0.3346], ["N", "2d", 0.5, 0, 0.5], ["N", "4j", 0.5, 0, 0.1782]], "relaxed_in": "r²SCAN", "before_relaxation": {"source": "a calculated one from the Alexandria database", "space_group": "Immm", "cell": {"a": 3.269, "b": 4.655, "c": 9.901}, "sites": [["Y", "2a", 0, 0, 0], ["Hf", "4i", 0, 0, 0.334], ["N", "2d", 0.5, 0, 0.5], ["N", "4j", 0.5, 0, 0.1788]]}}, "notes_on_the_results": {"notes": ["Through its 6 N, Y shares edges with 2 Y and 10 Hf, and corners with 2 Y (Y–N–Y 180°) and 4 Hf. Through its 6 N, Hf shares edges with 5 Y and 7 Hf, and corners with 2 Y and 4 Hf (Hf–N–Hf 174 to 180°).", "Another structure of this formula, one from OQMD in space group P-3m1, lies 35 meV per atom below the crystal. That structure has a formation energy of −1.942 eV per atom and 12.4 Å³ per atom, and is listed with 6 atoms in its primitive cell. On its own mesh of k-points, that structure's gap is zero in r²SCAN.", "The HfN in the mixture lies 39 meV per atom below a measured form, which is in space group Fm-3m (COD 1539063).", "No lower state came from starting with parallel spins."]}, "run_times": {"relaxation_and_ground_state": ["The learned potential PET-MAD, first guess at the structure, which DFT may not use (6 atoms): 12 s on 4 vCPUs (AMD EPYC).", "r²SCAN single point, 5 runs (6 atoms): from 8 s (128 k-points, spin-polarised) to 12 s (1,125 k-points) on 4 vCPUs (AMD EPYC), summing to 47 s.", "r²SCAN relaxation (6 atoms, 480 k-points, 6 steps): 17 s on 4 vCPUs (AMD EPYC).", "r²SCAN relaxation (6 atoms, 1,125 k-points, 4 steps): 11 s on 16 vCPUs (AMD EPYC).", "r²SCAN single point with band energies (6 atoms, 560 k-points, bands at 438 k-points): 8 s on 16 vCPUs (AMD EPYC).", "r²SCAN single point with density of states (6 atoms, 243 k-points, 1,944-point k-mesh for the density of states): 14 s on 4 vCPUs (AMD EPYC).", "r²SCAN+SOC single point with density of states (6 atoms, 243 k-points, 1,944-point k-mesh for the density of states): 16 s on 16 vCPUs (AMD EPYC).", "Together these used 15 vCPU-minutes."]}}